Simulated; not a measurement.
{"series": "Permittivity and gap: rutile TiO₂ with n times 2 Y for Ti and 1 W for Ti, in the lowest arrangement found, stress-free", "what_changes": "the share", "about": "These values are gathered from the members' own records, and the series may have further members that aren't given here. A pair of members is compared in the methods that have both. The methods disagree on it if two put it in opposite orders, each by more than any stated margin, and it's otherwise too close to tell if one is within that margin. Signs are counted likewise. A percentage is null where the mean size is within the margin. Agreement between methods doesn't show that they're right.", "quantities": [{"quantity": "1000 over the mean static permittivity", "methods_and_checks": [{"for": ["n = 0"], "about": "DFT in VASP at 0 K, in small ordered cells, from structures that the learned potential PET-MAD proposed. Each functional has its own relaxations. A ferroelectric cell's permittivity is that of one frozen domain. So a dopant or strain that makes it more polar can lower it here, and yet raise it at room temperature, by bringing the Curie point nearer. No such permittivity has a check against measurements. Of the checks against measurements that bear on such cells, r²SCAN+rVV10 passed 1 and missed 2, as the members' records say. Undoped rutile TiO₂ is much too soft here. Its permittivity in r²SCAN+rVV10 is about 270 along a and 440 along c, against a measured 90 and 167 at room temperature, and 115 and 251 at 4 K (Samara and Peercy). So it probably turns polar too readily with strain or dopants. In PBEsol even the stress-free crystal distorts, by its vibration at (½, ½, ¼), which the real one doesn't."}, {"for": ["n = 1 in 16 formula units, Ti₁₃Y₂WO₃₂", "n = 1 in 8 formula units, Ti₅Y₂WO₁₆"], "about": "DFT in VASP at 0 K, in small ordered cells, from structures that the learned potential PET-MAD proposed. Each functional has its own relaxations. A ferroelectric cell's permittivity is that of one frozen domain. So a dopant or strain that makes it more polar can lower it here, and yet raise it at room temperature, by bringing the Curie point nearer. No such permittivity has a check against measurements. Of the checks against measurements that bear on such cells, r²SCAN+rVV10 passed 1 and missed 3, as the members' records say. It missed the check of changes with doping and alloying. A doped cell is one arrangement in one shape of cell, either of which can decide the sign of a change. Undoped rutile TiO₂ is much too soft here. Its permittivity in r²SCAN+rVV10 is about 270 along a and 440 along c, against a measured 90 and 167 at room temperature, and 115 and 251 at 4 K (Samara and Peercy). So it probably turns polar too readily with strain or dopants. In PBEsol even the stress-free crystal distorts, by its vibration at (½, ½, ¼), which the real one doesn't."}], "members": [{"member": "n = 0", "note": "Its own record lists a doubt.", "r²SCAN+rVV10": 3.1, "PBEsol": 2.1, "LDA": 4.1}, {"member": "n = 1 in 16 formula units, Ti₁₃Y₂WO₃₂", "note": "As the cell repeats, its added Y and W atoms form endless rows of sites under 4.7 Å apart. By formal charges, its ions' shifts give a polarisation in µC/cm² of 11.6 in r²SCAN+rVV10, 14.6 in PBEsol and 8 in the LDA. Its own record lists a doubt.", "r²SCAN+rVV10": 6.1, "PBEsol": 6.9, "LDA": 6.5}, {"member": "n = 1 in 8 formula units, Ti₅Y₂WO₁₆", "note": "As the cell repeats, its added W and Y atoms form endless rows of sites under 4.7 Å apart. By formal charges, its ions' shifts give a polarisation in µC/cm² of 13.8 in r²SCAN+rVV10, 13.3 in PBEsol and 12 in the LDA. Its own record lists a doubt.", "r²SCAN+rVV10": 22.1, "PBEsol": 19.1, "LDA": 22.1}], "agreement": {"margin": 0.4, "all methods": {"on_each_member's_sign": {"agree": 3, "disagree": 0}, "on_each_pair's_order": {"agree": 3, "disagree": 0}}, "PBEsol against r²SCAN+rVV10": {"on_each_member's_sign": {"agree": 3, "disagree": 0}, "on_each_pair's_order": {"agree": 3, "disagree": 0}, "mean_difference": -1.07, "mean_absolute_difference_as_percent_of_the_mean_size": 15.3, "mean_absolute_difference_in_changes_between_members_as_percent_of_their_mean_size": 20.0}, "LDA against r²SCAN+rVV10": {"on_each_member's_sign": {"agree": 3, "disagree": 0}, "on_each_pair's_order": {"agree": 3, "disagree": 0}, "mean_difference": 0.467, "mean_absolute_difference_as_percent_of_the_mean_size": 4.5, "mean_absolute_difference_in_changes_between_members_as_percent_of_their_mean_size": 5.3}}}, {"quantity": "the permittivity between fields of ±1 MV/cm along the most polarisable axis", "methods_and_checks": [{"for": ["n = 0"], "about": "DFT in VASP at 0 K, in small ordered cells, from structures that the learned potential PET-MAD proposed. Each functional has its own relaxations. Of the checks against measurements that bear on such cells, r²SCAN+rVV10 passed none and missed 1, as the members' records say."}, {"for": ["n = 1 in 16 formula units, Ti₁₃Y₂WO₃₂", "n = 1 in 8 formula units, Ti₅Y₂WO₁₆"], "about": "DFT in VASP at 0 K, in small ordered cells, from structures that the learned potential PET-MAD proposed. Each functional has its own relaxations. Of the checks against measurements that bear on such cells, r²SCAN+rVV10 passed none and missed 1, as the members' records say. A doped cell is one arrangement in one shape of cell, either of which can decide the sign of a change."}], "members": [{"member": "n = 0", "note": "Its own record lists a doubt.", "r²SCAN+rVV10": 304.0, "PBEsol": 415.0, "LDA": 272.0}, {"member": "n = 1 in 16 formula units, Ti₁₃Y₂WO₃₂", "note": "As the cell repeats, its added Y and W atoms form endless rows of sites under 4.7 Å apart. Its own record lists a doubt.", "r²SCAN+rVV10": 165.0, "PBEsol": 170.0, "LDA": 136.0}, {"member": "n = 1 in 8 formula units, Ti₅Y₂WO₁₆", "note": "As the cell repeats, its added W and Y atoms form endless rows of sites under 4.7 Å apart. Its own record lists a doubt.", "r²SCAN+rVV10": 47.6, "PBEsol": 54.5, "LDA": 43.7}], "agreement": {"margin": 8.2, "all methods": {"on_each_member's_sign": {"agree": 3, "disagree": 0}, "on_each_pair's_order": {"agree": 3, "disagree": 0}}, "PBEsol against r²SCAN+rVV10": {"on_each_member's_sign": {"agree": 3, "disagree": 0}, "on_each_pair's_order": {"agree": 3, "disagree": 0}, "mean_difference": 41.0, "mean_absolute_difference_as_percent_of_the_mean_size": 23.8, "mean_absolute_difference_in_changes_between_members_as_percent_of_their_mean_size": 41.3}, "LDA against r²SCAN+rVV10": {"on_each_member's_sign": {"agree": 3, "disagree": 0}, "on_each_pair's_order": {"agree": 3, "disagree": 0}, "mean_difference": -21.6, "mean_absolute_difference_as_percent_of_the_mean_size": 12.6, "mean_absolute_difference_in_changes_between_members_as_percent_of_their_mean_size": 11.0}}}, {"quantity": "the gap, in eV", "methods_and_checks": [{"for": ["n = 0"], "about": "DFT in VASP at 0 K, in small ordered cells, from structures that the learned potential PET-MAD proposed. Each functional has its own relaxations, but for the hybrids and any G₀W₀, which are on the r²SCAN+rVV10 structures. Of the checks against measurements that bear on such cells, HSE06 passed 1 and missed none, as the members' records say."}, {"for": ["n = 1 in 16 formula units, Ti₁₃Y₂WO₃₂", "n = 1 in 8 formula units, Ti₅Y₂WO₁₆"], "about": "DFT in VASP at 0 K, in small ordered cells, from structures that the learned potential PET-MAD proposed. Each functional has its own relaxations, but for the hybrids and any G₀W₀, which are on the r²SCAN+rVV10 structures. Of the checks against measurements that bear on such cells, HSE06 passed 1 and missed none, as the members' records say. A doped cell is one arrangement in one shape of cell, either of which can decide the sign of a change."}], "members": [{"member": "n = 0", "note": "Its own record lists a doubt.", "r²SCAN+rVV10": 2.21, "PBEsol": 1.87, "LDA": 1.84, "HSE06": 3.4, "dielectric-dependent hybrid": 3.0, "G₀W₀": 3.56}, {"member": "n = 1 in 16 formula units, Ti₁₃Y₂WO₃₂", "note": "As the cell repeats, its added Y and W atoms form endless rows of sites under 4.7 Å apart. Its own record lists a doubt.", "r²SCAN+rVV10": 2.31, "PBEsol": 1.98, "LDA": 1.89, "HSE06": 3.43, "dielectric-dependent hybrid": 3.22}, {"member": "n = 1 in 8 formula units, Ti₅Y₂WO₁₆", "note": "As the cell repeats, its added W and Y atoms form endless rows of sites under 4.7 Å apart. Its own record lists a doubt.", "r²SCAN+rVV10": 2.84, "PBEsol": 2.44, "LDA": 2.4, "HSE06": 4.05, "dielectric-dependent hybrid": 4.13}], "agreement": {"margin": 0.02, "all methods": {"on_each_member's_sign": {"agree": 3, "disagree": 0}, "on_each_pair's_order": {"agree": 3, "disagree": 0}}, "PBEsol against r²SCAN+rVV10": {"on_each_member's_sign": {"agree": 3, "disagree": 0}, "on_each_pair's_order": {"agree": 3, "disagree": 0}, "mean_difference": -0.357, "mean_absolute_difference_as_percent_of_the_mean_size": 14.5, "mean_absolute_difference_in_changes_between_members_as_percent_of_their_mean_size": 11.1}, "LDA against r²SCAN+rVV10": {"on_each_member's_sign": {"agree": 3, "disagree": 0}, "on_each_pair's_order": {"agree": 3, "disagree": 0}, "mean_difference": -0.41, "mean_absolute_difference_as_percent_of_the_mean_size": 16.7, "mean_absolute_difference_in_changes_between_members_as_percent_of_their_mean_size": 11.1}, "HSE06 against r²SCAN+rVV10": {"on_each_member's_sign": {"agree": 3, "disagree": 0}, "on_each_pair's_order": {"agree": 3, "disagree": 0}, "mean_difference": 1.17, "mean_absolute_difference_as_percent_of_the_mean_size": 47.8, "mean_absolute_difference_in_changes_between_members_as_percent_of_their_mean_size": 14.3}, "dielectric-dependent hybrid against r²SCAN+rVV10": {"on_each_member's_sign": {"agree": 3, "disagree": 0}, "on_each_pair's_order": {"agree": 3, "disagree": 0}, "mean_difference": 0.997, "mean_absolute_difference_as_percent_of_the_mean_size": 40.6, "mean_absolute_difference_in_changes_between_members_as_percent_of_their_mean_size": 79.4}}}]}